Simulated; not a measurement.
{"formula": "Sr3Au4Si4", "space_group": "Immm", "property": "orbital make-up of the electronic states", "method": {"name": "r²SCAN, with Löwdin's projections of the states", "program": "our DFT code", "known_error": "In our tests on 61 crystals, our DFT code and VASP agreed within 0.05 eV on a centre and 1 point on a share nine times in ten, but another choice of orbitals often changes a share by 10 to 60% of itself, and typically moves a centre by 0.1 eV, or by 0.3 for an early metal's d and 0.7 for a metal's p."}, "notes": ["Our DFT code projects the states on free atoms' orbitals, made orthogonal by Löwdin's method, and our own script averages over energy, so counts and shares are approximate.", "A shell's centre is the mean energy of the middle 80% of its filled states, over all its element's atoms, and its marks are the means around their 10% and 90% points. Its count includes its share of the bonds, so a formally empty shell has one too.", "Energies are from the Fermi level, and states are counted down to −12 eV, or −17 for Si 3p. A shell may have gaps between its marks, so its centre is a mean and needn't be a level. Weight in a distant band can pull a mark far out, and the centre too.", "Densities of states are of both spins, and are converged to about 5%, except beside narrow peaks and in dips. Those at the Fermi level are averaged over about 0.1 eV, so beside a steep edge they take in its tail.", "The rest of the states lies in shells that aren't named, such as most elements' outer s, or in no orbital, as between the atoms. Most metals' empty p shells aren't projected on, so their neighbours' counts and shares take in part of that weight.", "The empty d shell of Sr is projected on for the shares, and not for the counts.", "The d shell of Sr is wide enough to take in part of the neighbours' states, so its weight at the Fermi level can be too high.", "These states are calculated without spin–orbit coupling, which would split Au 5d."], "values": {"filled_shells": {"Au 5d": {"electrons_per_atom": 9.6, "centre_eV": -5.27, "lower_mark_eV": -6.5, "upper_mark_eV": -3.8}, "Si 3p": {"electrons_per_atom": 3.4, "centre_eV": -2.94, "lower_mark_eV": -6.5, "upper_mark_eV": -0.4}}, "states_at_the_fermi_level_per_eV_per_atom": 0.43, "mean_states_per_eV_per_atom_in_ranges_from_the_fermi_level": {"−1.5 to 0 eV": 0.46, "−0.3 to 0 eV": 0.47, "0 to 0.3 eV": 0.41, "0 to 1.5 eV": 0.33}, "shares_at_the_fermi_level_percent": {"Si 3p": 46, "Sr 4d": 30, "Au 5d": 10, "the rest": 14}, "states_at_the_fermi_level_per_eV_per_atom_of_its_element": {"Sr 4d": 0.47, "Au 5d": 0.12, "Si 3p": 0.53}}, "structure": {"cell": {"a": 4.383, "b": 4.517, "c": 24.735}, "sites": [["Sr", "2a", 0, 0, 0], ["Sr", "4j", 0.5, 0, 0.1477], ["Au", "4i", 0, 0, 0.2493], ["Au", "4j", 0.5, 0, 0.4035], ["Si", "4i", 0, 0, 0.4521], ["Si", "4j", 0.5, 0, 0.3032]], "relaxed_in": "r²SCAN", "starting_structure": "a calculated one from the Alexandria database"}, "ground_state": {"method": "r²SCAN", "program": "our DFT code", "energy_above_hull_meV_per_atom": 21, "magnetic_order": "none"}, "notes_on_the_results": {"notes": ["Within 1.5 eV of the Fermi level the density of states, per eV and atom and averaged over about 0.1 eV, is highest (0.55) at −1.20 eV. It stays above half of that from −2.88 to +0.93 eV, which reaches beyond those 1.5 eV. Within 1.5 eV of the Fermi level it is lowest (0.26) at +1.00 eV."]}, "run_times": {"this_property": ["Our DFT code, r²SCAN single point with density of states, 2 runs (11 atoms, 8×8×8 k-mesh, 15×15×15 k-mesh for the density of states): 58 to 59 s each on 16 vCPUs (AMD EPYC).", "Of these, the runs added for the analysis of the shells (methods run: r²SCAN) used 15 vCPU-minutes.", "Of these, the runs added for the analysis of the Fermi level (methods run: r²SCAN) used 16 vCPU-minutes.", "A calculation may also rest on runs that weren't added for it."]}}